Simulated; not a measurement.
{"formula": "Pd5Se8", "space_group": "F-43m", "property": "band gap", "method": {"name": "HSE06, without phonons or spin–orbit coupling", "program": "dft", "known_error": "In our tests HSE06 closed several narrow gaps, of up to 0.3 eV, and an optical one of 0.75 eV. A zero can also be false where the real crystal has a lower symmetry."}, "notes": ["The calculation keeps the crystal's symmetry, so it could miss a gap that needs orbitals or charges to order, or atoms to pair."], "values": {"band_gap_eV": 0.0}, "structure": {"cell": {"a": 10.49}, "sites": [["Pd", "4a", 0, 0, 0], ["Pd", "16e", 0.3768, 0.3768, 0.3768], ["Se", "16e", 0.1359, 0.1359, 0.1359], ["Se", "16e", 0.6158, 0.6158, 0.6158]], "relaxed_in": "r²SCAN", "starting_structure": "a calculated one from the Alexandria database"}, "ground_state": {"method": "r²SCAN", "program": "dft", "energy_above_hull_meV_per_atom": 45, "band_gap_eV": 0.0, "magnetic_order": "none"}, "run_times": {"this_property": ["HSE06 single point, 2 runs (13 atoms, 4×4×4 k-mesh): 47 to 48 s each on 16 vCPUs (AMD EPYC)."]}}